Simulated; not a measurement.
{"formula": "LaPt4In", "space_group": "F-43m", "property": "phonon spectrum", "method": {"name": "harmonic phonons by finite displacements in r²SCAN", "program": "Our DFT code for the forces and phonopy 4.13 for the interpolation, with our own scripts for the force constants and sums", "known_error": "In our tests of r²SCAN, 11 of 136 crystals with a measured structure had an imaginary mode, and in 7 crystals whose lowest mode was at 20i to 73i cm⁻¹, VASP's lay within 9 cm⁻¹ of it."}, "notes": ["The force constants are from frozen waves at 3 distinct wavevectors, on a superlattice that is at least 10 Å across. The softest waves were calculated again with more k-points.", "The electrons are smeared by 0.15 eV, which weakens any anomaly that comes from the Fermi surface.", "The zone's boundary is listed only where a wave doubles the cell.", "In a metal an imaginary mode can depend on the functional: in our test on a compound without moments, one of about 70i cm⁻¹ in r²SCAN was a real 75 in PBEsol.", "The k-points can move a metal's low modes far: in our tests a denser mesh raised one by half in one metal, and made a large imaginary one real in another.", "The dispersion's lines are in the reciprocal axes of the conventional cell, and run from Γ up to the wave that doubles the primitive cell. A point with * is interpolated, which is least sure for the lowest branches, and can make a real mode imaginary.", "A negative frequency is an imaginary one.", "The values leave out spin–orbit coupling."], "caution": "Some of these results are doubtful; see the notes after them.", "structure": {"cell": {"a": 7.698}, "sites": [["La", "4a", 0, 0, 0], ["Pt", "16e", 0.6242, 0.6242, 0.6242], ["In", "4c", 0.25, 0.25, 0.25]], "relaxed_in": "r²SCAN", "starting_structure": "a calculated one from the Materials Project"}, "values": {"has_imaginary_modes": true, "most_imaginary_frequency_cm-1": -11, "most_imaginary_at": "X", "highest_frequency_cm-1": 218, "optical_frequencies_at_gamma_cm-1": [16, 16, 16, 55, 55, 55, 127, 127, 128, 128, 128, 163, 163, 163, 218], "frequencies_at_zone_boundary_cm-1": {"X": [-11, -11, 41, 41, 81, 82, 82, 84, 84, 97, 104, 128, 137, 137, 141, 141, 185, 191], "L": [10, 18, 18, 50, 50, 59, 79, 79, 100, 101, 101, 129, 129, 135, 157, 157, 164, 204]}, "dispersion_cm-1": {"(ζ, 0, 0)": {"ζ = 0": [0, 0, 0, 16, 16, 16, 55, 55, 55, 127, 127, 128, 128, 128, 163, 163, 163, 218], "ζ = 1/4*": [11, 11, 24, 24, 26, 38, 57, 57, 59, 122, 124, 129, 129, 130, 161, 161, 164, 216], "ζ = 1/2*": [7, 7, 37, 37, 44, 64, 64, 68, 71, 114, 114, 130, 131, 131, 155, 155, 169, 209], "ζ = 3/4*": [-8, -8, 41, 41, 63, 77, 77, 77, 92, 99, 106, 129, 134, 134, 147, 147, 177, 200], "ζ = 1": [-11, -11, 41, 41, 81, 82, 82, 84, 84, 97, 104, 128, 137, 137, 141, 141, 185, 191]}, "(ζ, ζ, 0)": {"ζ = 0": [0, 0, 0, 16, 16, 16, 55, 55, 55, 127, 127, 128, 128, 128, 163, 163, 163, 218], "ζ = 1/4*": [13, 24, 25, 26, 32, 50, 56, 61, 65, 120, 120, 128, 130, 131, 159, 161, 164, 214], "ζ = 1/2*": [13, 40, 41, 47, 51, 58, 60, 74, 97, 101, 110, 126, 132, 136, 152, 154, 171, 203], "ζ = 3/4*": [3, 38, 43, 47, 65, 72, 73, 81, 93, 97, 105, 128, 135, 138, 144, 146, 182, 193], "ζ = 1": [-11, -11, 41, 41, 81, 82, 82, 84, 84, 97, 104, 128, 137, 137, 141, 141, 185, 191]}, "(ζ, ζ, ζ)": {"ζ = 0": [0, 0, 0, 16, 16, 16, 55, 55, 55, 127, 127, 128, 128, 128, 163, 163, 163, 218], "ζ = 1/8*": [10, 10, 15, 25, 25, 35, 56, 56, 59, 124, 124, 128, 130, 130, 162, 162, 163, 216], "ζ = 1/4*": [13, 14, 14, 41, 41, 57, 59, 59, 72, 118, 118, 130, 130, 130, 160, 160, 164, 212], "ζ = 3/8*": [11, 17, 17, 48, 48, 59, 70, 70, 92, 108, 108, 130, 130, 133, 158, 158, 164, 206], "ζ = 1/2": [10, 18, 18, 50, 50, 59, 79, 79, 100, 101, 101, 129, 129, 135, 157, 157, 164, 204]}}, "density_of_states": {"bin_width_cm-1": 20, "percent_of_modes": [5, 10, 14, 14, 9, 8, 17, 11, 5, 3, 3], "percent_imaginary": 0.3}, "mean_frequency_cm-1": null, "zero_point_energy_meV_per_atom": null, "vibrational_entropy_J_per_K_mol_atoms": null, "isochoric_heat_capacity_J_per_K_mol_atoms": null}, "ground_state": {"method": "r²SCAN", "program": "our DFT code", "energy_above_hull_meV_per_atom": 0, "magnetic_order": "none"}, "notes_on_the_results": {"notes": ["There are imaginary modes at 1 of the 3 wavevectors that were calculated. The lowest calculated mode is 11i cm⁻¹ at X. It has 97% of its kinetic energy on Pt. Pt moves furthest. So the crystal, as calculated, would probably distort at 0 K, unless zero-point motion prevents it. Heat can make such a structure stable, which harmonic phonons can't show.", "The sums over the modes don't count as values, since they need every mode to be real. With every imaginary mode, which is 0.3% of all, taken as a real one of the same size, the sums over the zone give a mean frequency of 98 cm⁻¹, a zero-point energy of 18.2 meV per atom, and at 298 K an entropy of 49.1 and a heat capacity of 24.4 J/(K·mol of atoms)."]}, "run_times": {"this_property": ["Our DFT code, r²SCAN single point, 2 runs (6 atoms): 19 s (10×10×10 k-mesh) and 44 s (14×14×14 k-mesh) on 4 vCPUs (Intel Xeon).", "Our DFT code, r²SCAN single point, 20 runs: from 13 s (6 atoms, 10×10×10 k-mesh) to 1.8 min (12 atoms, 1,372 k-points) on 16 vCPUs, summing to 20 min.", "phonopy, phonon spectrum and thermal properties from given force constants (6 atoms): 2 s on 4 vCPUs (AMD EPYC).", "phonopy, phonon density of states from given force constants (6 atoms): 2 s on 4 vCPUs (AMD EPYC).", "phonopy, phonon dispersion from given force constants (6 atoms): 1 s on 4 vCPUs (AMD EPYC).", "Together these used 5.3 vCPU-hours."]}}